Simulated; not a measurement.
{"formula": "Ca3Pd6Ga2", "space_group": "Im-3m", "property": "electric field gradients and quadrupole couplings", "method": {"name": "r²SCAN", "program": "our DFT code", "known_error": "In our tests on 74 crystals, 83 quadrupole couplings of various elements lay typically 10% from the measured ones, and within 25% four times in five, though small ones can be far off."}, "notes": ["The gradients are for atoms at rest. Vzz is the tensor's principal value of largest size. A coupling is the size of eQVzz/h, for the isotope's tabulated quadrupole moment Q (Stone, IAEA, INDC(NDS)-0833, 2021).", "The gradient at Pd is what is left of large parts that cancel. In our repeats of gradients over 0.3 × 10²¹ V/m² that passed our other checks, our DFT code's and VASP's sizes differed by over a quarter at 3 of 36 sites of Pd and 12 of 55 of Pt."], "caution": "Some of these results are doubtful; see the notes after them.", "structure": {"cell": {"a": 9.507}, "sites": [["Ca", "12e", 0.3033, 0, 0], ["Pd", "24h", 0, 0.3217, 0.3217], ["Ga", "8c", 0.25, 0.25, 0.25]], "relaxed_in": "r²SCAN", "starting_structure": "a calculated one from the Alexandria database"}, "values": {"sites": {"Ca": {"Vzz_1e21_V_per_m2": 3.12, "asymmetry": 0.0, "isotope": "43Ca", "quadrupole_coupling_size_MHz": 3.08, "highest_NQR_line_MHz": 0.661}, "Pd": {"Vzz_1e21_V_per_m2": 9.91, "asymmetry": 0.43, "isotope": "105Pd", "quadrupole_coupling_size_MHz": 158, "highest_NQR_line_MHz": 45.9}, "Ga": {"Vzz_1e21_V_per_m2": 10.7, "asymmetry": 0.0, "Vzz_axis": "along ⟨111⟩", "isotope": "69Ga", "quadrupole_coupling_size_MHz": 44.1, "highest_NQR_line_MHz": 22.0}}}, "ground_state": {"method": "r²SCAN", "program": "our DFT code", "energy_above_hull_meV_per_atom": 18, "magnetic_order": "none"}, "notes_on_the_results": {"notes": ["Among the atoms of Ga, Vzz lies along 4 different directions.", "By Löwdin's projections, Ga's p orbital along the axis of Vzz holds 0.71 electrons, and the two across it 0.82 each on average. These counts move charge from anions to cations, so they compare only between sites with like neighbours, and to about 0.03 electron. In our tests an imbalance of under 0.2 electron followed the gradient poorly.", "At Ca and Pd, a coarser mesh of k-points may change the gradient by up to a quarter, or by 0.04 × 10²¹ V/m² where it is small."]}, "run_times": {"this_property": ["Our DFT code, r²SCAN single point with electric field gradients (22 atoms, 8×8×8 k-mesh): 26 s on 16 vCPUs (Intel Xeon).", "Our DFT code, r²SCAN single point with electric field gradients (22 atoms, 6×6×6 k-mesh): 40 s on 4 vCPUs (Intel Xeon).", "Our DFT code, r²SCAN single point (22 atoms, 6×6×6 k-mesh): 1.9 min on 4 vCPUs (Intel Xeon).", "Together these used 17 vCPU-minutes."]}}